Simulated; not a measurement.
{"formula": "LaY3Pt8", "space_group": "P3m1", "property": "plasma frequency and Fermi velocity", "method": {"name": "r²SCAN", "program": "The DFT code and BoltzTraP2 26.3.1", "known_error": "In our tests on 28 metals, its plasma frequencies missed the measured ones by 13% in the median and were mostly too high, most of all in the magnets Fe and FeSn, at 1.7 and 2.6 times the measured."}, "notes": ["BoltzTraP2 interpolated the bands from 303 irreducible k-points. The sums over the Fermi surface are at 300 K, without spin–orbit coupling. The plasma frequency is Drude's, unscreened. All electrons are taken to have one mean free path λ, which isn't calculated. Correlations that make electrons heavier are left out."], "values": {"plasma_frequency_eV": 2.64, "rms_fermi_velocity_1e5_m_per_s": 3.28, "resistivity_times_mean_free_path_1e-16_ohm_m2": 25.9, "lowest_plasma_frequency_eV": 2.21, "highest_plasma_frequency_eV": 3.33, "resistivity_times_mean_free_path_along_best_axis_1e-16_ohm_m2": 17.0, "resistivity_times_mean_free_path_along_worst_axis_1e-16_ohm_m2": 35.1}, "structure": {"cell": {"a": 5.453, "c": 8.905}, "sites": [["La", "1a", 0, 0, 0], ["Y", "1a", 0, 0, 0.3745], ["Y", "1b", "1/3", "2/3", 0.4948], ["Y", "1b", "1/3", "2/3", 0.8594], ["Pt", "1c", "2/3", "1/3", 0.4314], ["Pt", "1c", "2/3", "1/3", 0.9322], ["Pt", "3d", 0.4978, 0.5022, 0.1862], ["Pt", "3d", 0.8347, 0.1653, 0.6795]], "relaxed_in": "r²SCAN", "starting_structure": "a calculated one from the Alexandria database"}, "ground_state": {"method": "r²SCAN", "program": "dft", "energy_above_hull_meV_per_atom": 103, "magnetic_order": "none"}, "notes_on_the_results": {"notes": ["The plasma frequency is 2.21 eV in the ab plane and 3.33 along c, with a root mean square of 2.64. On their own k-mesh, these sums have 0.47 states per eV and atom at the Fermi level.", "The resistivity times λ is 35.1 × 10⁻¹⁶ Ω m² in the ab plane and 17.0 along c, with a harmonic mean of 25.9."]}, "run_times": {"this_property": ["r²SCAN single point with band energies, 5 runs (12 atoms, 243 k-points): from 25 s (bands at 119 k-points) to 61 s (bands at 303 k-points) on 16 vCPUs, summing to 3.3 min.", "BoltzTraP2, band interpolation and Boltzmann transport, 3 runs (12 atoms, 10 bands): from 2 s (54 irreducible k-points) to 4 s (303 irreducible k-points) on 4 vCPUs (Intel Xeon), summing to 9 s.", "Together these used 54 vCPU-minutes."]}}